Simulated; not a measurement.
{"formula": "C7H2Ag2O6", "space_group": "C2/c", "property": "Seebeck coefficient against doping and temperature", "of": {"carriers": "electrons"}, "method": {"name": "Boltzmann equation at a constant relaxation time, on r²SCAN's bands with spin–orbit coupling and without rVV10", "program": "The DFT code and BoltzTraP2 26.3.1", "known_error": "In our only tests with gaps over 1 eV in r²SCAN, on three oxides and TiCoSb, whose gaps reach 2.2 eV, it fell short of all 14 measured coefficients, typically by a third. Our checks add no k-points between the lines that a note describes, so a value can occasionally be off by several times what they show, above all where many bands cross near an edge, as in a supercell."}, "notes": ["Each mass is that of one parabolic band with as many electrons and the same conductivity or Seebeck coefficient.", "The values without an axis are for grains of all orientations side by side. In so low a symmetry the axes are the conductivity's principal ones, which are found anew at each doping and temperature.", "While one sign of carrier conducts, the coefficient depends on how the relaxation time changes with energy, and not on its length. The second set of values has scattering in proportion to the density of states, which in doped crystals missed measurements by more, nearly always falling short, and sometimes had the wrong sign.", "Doping only moves the Fermi level in the static crystal's bands, which is crude at 10²¹ per cm³. Phonon drag and polarons are left out, and whether the crystal can be so doped or so heated isn't calculated.", "The remaining notes are on the crystal's structure and ground state.", "r²SCAN+rVV10 puts Cu's and Ag's filled d levels too high, so such a compound's gap is typically 0.8 to 1.5 eV too narrow, and can close."], "caution": "Some of these results are doubtful; see the notes after them.", "structure": {"cell": {"a": 3.918, "b": 16.32, "c": 11.227, "beta": 97.4}, "sites": [["Ag", "8f", 0.1927, 0.2039, 0.3825], ["H", "8f", 0.2626, 0.4719, 0.5897], ["C", "4e", 0, 0.5452, 0.25], ["C", "8f", 0.1426, 0.4154, 0.1653], ["C", "8f", 0.1425, 0.4982, 0.1598], ["C", "8f", 0.18, 0.1424, 0.9112], ["O", "4e", 0, 0.3744, 0.25], ["O", "4e", 0, 0.6225, 0.25], ["O", "8f", 0.0453, 0.1116, 0.9959], ["O", "8f", 0.1707, 0.2163, 0.8783]], "relaxed_in": "r²SCAN+rVV10", "starting_structure": "a measured one from the Crystallography Open Database"}, "values": {"net_doping_per_cm3": [1e+18, 1e+19, 1e+20, 1e+21], "seebeck_coefficient_microvolt_per_K": {"300 K": [-781, -583, -385, -187], "600 K": [-818, -619, -420, -219], "900 K": [-834, -636, -437, -236]}, "seebeck_coefficient_with_scattering_by_density_of_states_microvolt_per_K": {"300 K": [-768, -570, -373, -188], "600 K": [-871, -672, -474, -281], "900 K": [-907, -710, -512, -314]}, "seebeck_coefficient_by_axis_microvolt_per_K": {"best conducting": {"300 K": [-791, -592, -394, -196], "600 K": [-826, -628, -429, -228], "900 K": [-842, -644, -446, -245]}, "second": {"300 K": [-758, -560, -362, -162], "600 K": [-794, -596, -397, -194], "900 K": [-808, -610, -411, -208]}, "third": {"300 K": [-775, -576, -378, -183], "600 K": [-804, -606, -407, -204], "900 K": [-811, -615, -416, -212]}}, "conductivity_over_relaxation_time_1e18_per_ohm_m_s": {"300 K": [0.0032, 0.032, 0.31, 2.9], "600 K": [0.0023, 0.023, 0.23, 2.1], "900 K": [0.0018, 0.018, 0.18, 1.7]}, "conductivity_over_relaxation_time_by_axis_1e18_per_ohm_m_s": {"best conducting": {"300 K": [0.0062, 0.062, 0.62, 5.9], "600 K": [0.0048, 0.048, 0.48, 4.6], "900 K": [0.004, 0.04, 0.4, 3.9]}, "second": {"300 K": [0.0023, 0.023, 0.23, 2.0], "600 K": [0.0014, 0.014, 0.14, 1.2], "900 K": [0.001, 0.01, 0.099, 0.91]}, "third": {"300 K": [0.00095, 0.0095, 0.094, 0.86], "600 K": [0.00064, 0.0063, 0.063, 0.59], "900 K": [0.00047, 0.0047, 0.047, 0.44]}}, "undoped_seebeck_coefficient_microvolt_per_K": {"900 K": 423}, "undoped_seebeck_coefficient_with_scattering_by_density_of_states_microvolt_per_K": {"900 K": 733}, "undoped_seebeck_coefficient_by_axis_microvolt_per_K": {"best conducting": {"900 K": 241}, "second": {"900 K": 876}, "third": {"900 K": 377}}, "undoped_conductivity_over_relaxation_time_1e18_per_ohm_m_s": {"900 K": 6.5e-05}, "undoped_conductivity_over_relaxation_time_by_axis_1e18_per_ohm_m_s": {"best conducting": {"900 K": 0.00011}, "second": {"900 K": 4.8e-05}, "third": {"900 K": 3.3e-05}}, "undoped_carriers_of_each_sign_per_cm3": {"900 K": 1.1e+16}, "fermi_level_above_the_conduction_band_bottom_eV": {"300 K": [-0.18, -0.12, -0.06, 0.0], "600 K": [-0.41, -0.29, -0.17, -0.04], "900 K": [-0.65, -0.47, -0.29, -0.1]}, "conductivity_mass_in_electron_masses": {"300 K": [8.9, 8.9, 9.0, 9.7], "600 K": [12, 12, 12, 13], "900 K": [15, 15, 15, 16]}, "seebeck_mass_in_electron_masses": {"300 K": [9.3, 9.3, 9.2, 8.6], "600 K": [6.1, 6.1, 6.1, 5.7], "900 K": [4.7, 4.7, 4.6, 4.3]}, "highest_power_factor_over_relaxation_time_1e10_W_per_m_K2_s": {"300 K": 10, "600 K": 10, "900 K": 9.7}, "doping_at_that_power_factor_per_cm3": {"300 K": 1e+21, "600 K": 1e+21, "900 K": 1e+21}, "seebeck_coefficient_at_that_power_factor_microvolt_per_K": {"300 K": -187, "600 K": -219, "900 K": -236}, "gap_of_these_bands_eV": 1.88}, "ground_state": {"method": "r²SCAN+rVV10", "program": "dft", "energy_above_hull_meV_per_atom": 276, "magnetic_order": "none"}, "notes_on_the_results": {"notes": ["The electrons are so heavy that they may hop rather than move in bands, which the calculation assumes.", "The bands have a gap of 1.88 eV, against a gap of 1.90 eV without spin–orbit coupling.", "Within 0.3 eV of their bottom, the conduction bands have minima at a point near k = (0.27, 0, −0.28) (2 valleys) and at a point near k = (0.25, 1, −0.33) (2 valleys, 0.04 eV higher). Here k is in the reciprocal axes of the conventional cell. Valleys with a barrier of under 15 meV between them count as one. Where two bands cross, the interpolation can make the crossing look like a valley.", "The sums count the calculated bands' states within 1.2 eV of the band edges, with BoltzTraP2's limit on the Fermi function's argument (fd._FD_XMAX) set to 60. For the second set, our script finds the mean squared velocity at each energy in bins of 0.005 meV, on up to eight randomly shifted k-meshes.", "BoltzTraP2 interpolated the bands from 287 k-points that symmetry leaves distinct, and misses further points near the edges by about 1 meV. The crystal's lattice planes lie up to 11.1 Å apart, so each k-point near a band edge was put on a line of 12 across the zone, at right angles to those planes. As a check, the sums were repeated with lines of half as many, and with a Fourier series that is smoother from one line to the next, each time with other random shifts. That changes the given tables of Seebeck coefficients and conductivities by 5% or less, with a coefficient's size taken as at least 86 μV/K and at most 500.", "The undoped values hang on the gap, and the coefficient above all on the assumption that electrons and holes have the same relaxation time. At 900 K they hold only for a perfect crystal, since a real one's defects can outnumber so few carriers. At 300 and 600 K so few carriers cross the gap that they aren't given.", "The highest power factor is sought among the dopings of 10¹⁷ to 10²¹ per cm³ that give the coefficient the carriers' own sign, and leave the Fermi level within 0.5 eV of the gap. At 300, 600 and 900 K it is still rising at one of those limits.", "The remaining notes are on the crystal's structure and ground state.", "Its volume ends 6% smaller and its cell's c ends 6% shorter than in the measured structure from which it began."]}, "run_times": {"this_property": ["r²SCAN single point (34 atoms, 24 k-points): 12 s on 4 vCPUs (AMD EPYC).", "r²SCAN single point (34 atoms, 120 k-points): 15 s on 16 vCPUs (AMD EPYC).", "r²SCAN single point with band energies, 3 runs (34 atoms, 24 k-points): from 9 s (bands at 30 k-points) to 18 s (bands at 84 k-points) on 16 vCPUs (AMD EPYC), summing to 39 s.", "r²SCAN+SOC single point with band energies, 2 runs (34 atoms, 24 k-points): 31 s (bands at 39 k-points) and 33 s (bands at 71 k-points) on 16 vCPUs.", "r²SCAN+SOC single point with band energies, 2 runs (34 atoms, 24 k-points): 2.8 min (bands at 111 k-points) and 3.2 min (bands at 112 k-points) on 16 vCPUs (Intel Xeon).", "BoltzTraP2, band interpolation and Boltzmann transport, 3 runs (34 atoms, 14 bands): from 10 s (146 irreducible k-points) to 16 s (287 irreducible k-points) on 4 vCPUs (AMD EPYC), summing to 37 s.", "BoltzTraP2, band interpolation and search for valleys (34 atoms, 14 bands, 70 irreducible k-points): 2 s on 4 vCPUs (Intel Xeon).", "Together these used 2.2 vCPU-hours."]}}